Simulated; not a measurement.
{"formula": "LiUNbO6", "space_group": "P2_1/c", "property": "Bader charges", "method": {"name": "r²SCAN, with Bader's analysis of the density", "program": "our DFT code", "known_error": "In our tests on over 100 crystals, our DFT code's and VASP's mean charges of an element differed by 0.01 e in the median, and by about 0.3 e at most, in perchlorates, where our DFT code's match a calculation with all the electrons."}, "notes": ["Sites are numbered by element in the order of the structure's list, and are given only where an element's atoms differ by 0.05 e or more.", "A Bader charge is not an oxidation state: in a salt it's usually smaller, and in an alloy it also counts how the atoms share the space.", "Our own script averages the atoms' charges, and gives any maximum of the density on a bond between two like atoms of a non-metal or metalloid to those atoms.", "The values leave out spin–orbit coupling.", "The remaining notes are on the crystal's structure and ground state.", "Where empty 5f levels set the gap, that in r²SCAN can be far narrower than a hybrid functional's, and we haven't tested it against measurement.", "With spin–orbit coupling a gap in r²SCAN is usually too narrow, so it needn't be nearer the real one than the gap without."], "caution": "The crystal's structure or ground state is in some doubt; see the notes after the results.", "structure": {"cell": {"a": 10.244, "b": 6.439, "c": 7.551, "beta": 100.81}, "sites": [["Li", "4e", 0.0014, 0.0001, 0.3184], ["U", "4e", 0.307, 0.1987, 0.5786], ["Nb", "4e", 0.2748, 0.7493, 0.8192], ["O", "4e", 0.0975, 0.7483, 0.275], ["O", "4e", 0.1251, 0.161, 0.5332], ["O", "4e", 0.296, 0.0527, 0.2855], ["O", "4e", 0.3035, 0.0477, 0.868], ["O", "4e", 0.3107, 0.6745, 0.0788], ["O", "4e", 0.4875, 0.2176, 0.6249]], "relaxed_in": "r²SCAN", "starting_structure": "a calculated one from the Materials Project"}, "values": {"mean_charges_e": {"Li": 0.92, "U": 3.06, "Nb": 2.85, "O": -1.14}, "charges_of_unlike_sites_e": {"O1": -1.17, "O2": -1.05, "O3": -1.2, "O4": -1.2, "O5": -1.22, "O6": -0.98}, "mean_basin_volumes_Å3": {"Li": 3.5, "U": 14.3, "Nb": 9.3, "O": 15.6}}, "ground_state": {"method": "r²SCAN", "program": "our DFT code", "energy_above_hull_meV_per_atom": 0, "magnetic_order": "none"}, "notes_on_the_results": {"notes": ["The remaining notes are on the crystal's structure and ground state.", "The ground state's band edges weren't searched for again with spin–orbit coupling, so its gap with that may be too wide."]}, "run_times": {"this_property": ["Our DFT code, r²SCAN single point with Bader charges (36 atoms, 80 k-points): 32 s on 16 vCPUs (Intel Xeon)."]}}